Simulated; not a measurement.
{"formula": "Bi4Ge3O12", "space_group": "I-43d", "property": "the elastic constants, and the bulk, shear and Young's moduli", "method": {"name": "small strains, starting from the crystal as relaxed in PBE", "program": "our DFT code", "run_in": "PBE", "as_run": ["Our DFT code strained the relaxed crystal, in PBE."], "in_general": "The cell is strained slightly along each independent direction, its atoms are relaxed, and the elastic constants are read from the stresses, in the ground state's own method and magnetic order. The moduli are Hill's means for a dense polycrystal at 0 K. They say how a perfect crystal gives at first, and nothing of when it yields or breaks. Our DFT code, VASP or ABINIT gives the forces and stresses, and our own scripts fit the constants to them. Outside our DFT code they also relax the atoms, and they correct VASP's stress for its cutoff."}, "notes": ["Our DFT code strained the relaxed crystal, in PBE."], "values": {"bulk_modulus_in_GPa": 46, "shear_modulus_in_GPa": 39, "Young's_modulus_in_GPa": 92}, "structure": {"cell": {"a": 10.706}, "sites": [["Bi", "16c", 0.0888, 0.0888, 0.0888], ["Ge", "12a", 0.375, 0, 0.25], ["O", "48e", 0.0401, 0.1243, 0.6798]], "relaxed_in": "PBE", "starting_structure": "a measured one from the Crystallography Open Database"}, "notes_on_the_results": {"notes": ["Elastic constants in GPa (atoms relaxed under strains of about 1%): C₁₁ = 100, C₁₂ = 18.8, C₄₄ = 38.3.", "A polycrystal, by Hill's mean: bulk modulus 46.0 GPa, shear modulus 39.3 GPa, Young's modulus 91.7 GPa, Poisson's ratio 0.17."]}, "run_times": {"this_calculation": ["Our DFT code, PBE relaxation in a fixed cell for the elastic constants, 3 runs (38 atoms, 32 k-points): from 19 s (3 steps) to 83 s (7 steps) on 16 vCPUs (AMD EPYC), summing to 2.8 min."]}}